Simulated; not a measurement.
{"formula": "MgCd4S5", "space_group": "I-4", "property": "Pockels effect", "method": {"name": "r²SCAN perturbation theory for χ⁽²⁾, the Raman tensors and the Born charges, and r²SCAN+rVV10 finite displacements for the vibrations at Γ, in a clamped cell at 0 K and at low optical frequency", "program": "The DFT code, with our own scripts for combining those by Veithen, Gonze and Ghosez's formula", "known_error": "In our tests on ten bulk crystals with gaps over 1.5 eV in r²SCAN, a main entry was typically 16% from the measured one and 0.6 to 1.3 times it, but three or four times off against films of AlN and GaN, and other entries were rougher."}, "notes": ["r is in Voigt's notation, with x, y and z along a, b and c. Symmetry gives the entries that aren't listed, and all change sign in the inverted crystal.", "Each largest value is over all polarisations of the light and directions of the field. The field's sense, which isn't given, is the one that makes r positive, and its parts' signs follow that.", "A field E changes the refractive index n by −n³rE/2.", "The remaining notes are on the crystal's structure and ground state.", "The gap in r²SCAN+rVV10 is typically 20 to 30% too narrow, by our tests."], "structure": {"cell": {"a": 9.181, "c": 5.81}, "sites": [["Mg", "2a", 0, 0, 0], ["Cd", "8g", 0.1005, 0.2981, 0.5008], ["S", "2c", 0, 0.5, 0.25], ["S", "8g", 0.0966, 0.8053, 0.7585]], "relaxed_in": "r²SCAN+rVV10", "starting_structure": "a calculated one, made by putting other elements into a structure from the Materials Project or the Crystallography Open Database and relaxing it with the learned potential PET-OMat"}, "values": {"largest_r_pm_per_V": 2.97, "largest_n3r_pm_per_V": 33.5, "largest_n3r_over_the_permittivity_along_the_field_pm_per_V": 4.07, "of_the_largest_r": {"light_polarised": "at θ = 54° from z and φ = 27° from x", "field": "at θ = 56° from z and φ = 27° from x", "electrons_part_pm_per_V": 1.92, "ions_part_pm_per_V": 1.05, "clamped_permittivity_along_the_field": 8.23, "vibrations_that_give_most": [{"frequency_cm-1": 181, "part_pm_per_V": 0.27, "kinetic_energy": "38% on Cd, 36% on S and 26% on Mg"}, {"frequency_cm-1": 249, "part_pm_per_V": 0.23, "kinetic_energy": "80% on S and 15% on Cd"}, {"frequency_cm-1": 83, "part_pm_per_V": 0.16, "kinetic_energy": "75% on Cd and 16% on S"}]}, "r_pm_per_V": {"r41": -2.08, "r63": -2.04, "r51": -1.54, "r13": -1.52}, "electrons_parts_pm_per_V": {"r41": -1.33, "r63": -1.33, "r51": -0.99, "r13": -0.99}, "ions_parts_pm_per_V": {"r41": -0.74, "r63": -0.7, "r51": -0.55, "r13": -0.53}, "refractive_indices_for_light_polarised": {"across c": 2.244, "along c": 2.244}}, "ground_state": {"method": "r²SCAN+rVV10", "program": "dft", "energy_above_hull_meV_per_atom": 14, "magnetic_order": "none"}, "notes_on_the_results": {"notes": ["The electrons' response keeps r²SCAN's own gap, which is about 2.0 eV on its k-mesh, though a mesh can miss the band edges. The cell is clamped, as above its acoustic resonances, so the part that a piezoelectric strain adds is left out.", "The product n³r is largest for about the same light and field as r.", "The ratio of n³r to the clamped permittivity along the field is largest for about the same light and field as r."]}, "run_times": {"this_property": ["r²SCAN DFPT Raman tensors and χ⁽²⁾ with their ground state (10 atoms, 4×4×4 k-mesh, 7×7×7 k-mesh for the density and further k-points of its own for the field's response): 5.0 min on 16 vCPUs (AMD EPYC).", "r²SCAN+rVV10 finite-difference Γ-point phonons with their ground state (10 atoms, 81 k-points): 60 s on 16 vCPUs (AMD EPYC).", "r²SCAN DFPT permittivity and Born charges with their ground state (10 atoms, 81 k-points, further k-points of its own for the field's response): 35 s on 16 vCPUs (AMD EPYC).", "Together these used 1.8 vCPU-hours."]}}